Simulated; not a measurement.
{"formula": "Na2Ti6O13", "space_group": "C2/m", "property": "relaxed structure and ground state", "method": {"name": "r²SCAN+D4", "program": "dft", "in_general": "The crystal is relaxed with density functional theory in a plane-wave PAW code, using r²SCAN+D4, with spin. That is r²SCAN, a meta-GGA functional, with the D4 correction for dispersion forces. DFT starts from a learned potential's guess (PET-MAD or PET-OMat) where that lies near the starting structure, and from the starting structure too where the guess goes far. A few collinear magnetic orders are tried wherever a moment survives, and the relaxation keeps the starting symmetry unless such an order lowers it. All this is at 0 K, for perfectly ordered crystals, without zero-point energy, spin–orbit coupling or a Hubbard U. D4 adds an attraction between pairs of atoms, whose strength goes by their elements, their numbers of neighbours and their estimated charges, and a term for triples. For many elements the pairs' strength can change abruptly with the number of neighbours, which put steps of up to 40 meV per atom in the energies of their measured crystals as we scaled the cells. Such steps turned up with Be, Na, Mg, K, Ca, Cr, Mn, Fe, Co, Ni, Rb, Sr, Tc, Ru, Pd, In, Sn, Cs, Ba, Eu, Re, Os, Tl and Pb, though seldom with some of them. Smaller ones, of up to about 7 meV per atom, also turned up with some of the other elements, most often Mo and W."}, "notes": ["The dispersion term of r²SCAN+D4 can change abruptly with an atom's number of neighbours. As we scaled measured crystals' cells, this put steps of up to 18 meV per atom in the energies of some with Na. We didn't check this crystal or its elements' references for such a step. One could make its cell and energy wrong."], "values": {"volume_Å3_per_atom": 12.1, "density_g_per_cm3": 3.54, "formation_energy_eV_per_atom": -3.2, "band_gap_eV": 3.48, "least_direct_gap_eV": 3.48, "magnetic_order": "none"}, "structure": {"cell": {"a": 15.052, "b": 3.72, "c": 9.186, "beta": 98.85}, "sites": [["Na", "4i", 0.4619, 0, 0.2681], ["Ti", "4i", 0.1147, 0, 0.0959], ["Ti", "4i", 0.1652, 0, 0.4358], ["Ti", "4i", 0.227, 0, 0.7696], ["O", "2a", 0, 0, 0], ["O", "4i", 0.0693, 0, 0.2923], ["O", "4i", 0.1258, 0, 0.6147], ["O", "4i", 0.163, 0, 0.9135], ["O", "4i", 0.2407, 0, 0.2468], ["O", "4i", 0.2976, 0, 0.5707], ["O", "4i", 0.3559, 0, 0.8813]], "relaxed_in": "r²SCAN+D4", "starting_structure": "a measured one from the Crystallography Open Database", "before_relaxation": {"space_group": "C2/m", "cell": {"a": 15.11, "b": 3.744, "c": 9.169, "beta": 98.98}, "sites": [["Na", "4i", 0.4611, 0, 0.2658], ["Ti", "4i", 0.1144, 0, 0.0973], ["Ti", "4i", 0.1663, 0, 0.4364], ["Ti", "4i", 0.228, 0, 0.7709], ["O", "2a", 0, 0, 0], ["O", "4i", 0.0705, 0, 0.2924], ["O", "4i", 0.1266, 0, 0.6141], ["O", "4i", 0.1637, 0, 0.9132], ["O", "4i", 0.24, 0, 0.2447], ["O", "4i", 0.297, 0, 0.5713], ["O", "4i", 0.3567, 0, 0.883]]}}, "measured": ["Measured at an unlisted temperature: a = 15.110 Å, b = 3.744 Å, c = 9.169 Å and β = 98.98° (Kataoka et al., Chemistry of Materials, 2011; COD 4000748). The relaxed volume is 0.8% smaller. In the measured cell, the relaxed fractional coordinates put every atom within 0.03 Å of its measured place."], "notes_on_the_results": {"notes": ["Relaxed Na₂Ti₆O₁₃: space group C2/m, 21 atoms in the primitive cell, 12.10 Å³ per atom, 3.54 g/cm³", "Neighbours: Na has 10 O (4 at 2.45 to 2.61 and 6 at 2.97 to 3.31 Å) [2 more O at 3.66 to 3.69 Å]. Ti1 and Ti3 have 6 O at 1.75 to 2.25 Å [TiO₆ octahedron, uneven bonds, angles 76 to 104°]. Ti2 has 6 O at 1.80 to 2.22 Å [TiO₆ octahedron, uneven bonds, angles 77 to 109°]. O1 has 2 Ti at 1.81 Å (180° apart) and 4 Na at 3.21 Å. O2 has 2 Ti at 1.80 and 2.02 Å (108° apart) and 2 Na at 2.45 Å. O3 has 2 Ti at 1.83 and 1.92 Å (110° apart) and 2 Na at 2.61 Å. O4 has 2 Ti at 1.75 and 1.93 Å (169° apart) and 2 Na at 2.97 Å. O5 has 4 Ti (2 at 1.93, 1 at 2.17 and 1 at 2.22 Å, the nearest two 148° apart). O6 has 4 Ti (2 at 1.95, 1 at 2.18 and 1 at 2.25 Å). O7 has 3 Ti (2 at 1.92 and 1 at 2.05 Å). The shortest Ti–Ti distance is 3.06 Å, Na–Ti 3.37 Å and Na–Na 3.72 Å.", "Formation energy: −3.200 eV per atom, from bcc Na (space group Im-3m), ω-Ti (space group P6/mmm; r²SCAN+D4 puts this form 18 meV per atom lower than hcp Ti) and O₂ molecules.", "Magnetism: no moments survive from a start with parallel spins.", "Band gap (r²SCAN+D4): 3.48 eV, direct, at a point near k = (1, 0.34, 0). The valence bands are as high at a point near k = (0.38, 0.42, −0.2), to within 0.01 eV. Here k is in the reciprocal axes of the conventional cell."]}, "run_times": {"this_calculation": ["r²SCAN+D4 single point (21 atoms, 48 k-points, spin-polarised): 11 s on 4 vCPUs (AMD EPYC).", "r²SCAN+D4 single point (21 atoms, 150 k-points): 6 s on 16 vCPUs (AMD EPYC).", "r²SCAN+D4 relaxation (21 atoms, 48 k-points, 6 steps): 9 s on 16 vCPUs (AMD EPYC).", "r²SCAN+D4 single point with band energies, 2 runs (21 atoms, 48 k-points): 6 s (bands at 32 k-points) and 19 s (bands at 90 k-points) on 16 vCPUs.", "Together these used 11 vCPU-minutes."]}}